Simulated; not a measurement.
{"formula": "InAs", "space_group": "F-43m", "property": "a dopant's or impurity's charge states, levels and formation energy", "of": {"defect": "interstitial W"}, "series": ["Guests between the atoms in InAs (F-43m)", "W between the atoms in different crystals"], "results": {"r²SCAN+rVV10": {"method": {"name": "r²SCAN+rVV10 supercell at one k-point, searched from several starting structures in PBEsol, with more supplied afterwards, corrected for its size, and set against HSE06's band edges, with the energies of the states that are stable or nearly so from a larger supercell of 128 atoms at four k-points", "program": "VASP 6.6.1 for the supercells and the alignment of the band edges, and our DFT code for the host's permittivities, gap in HSE06 and competing phases, with our own scripts for the search, the relaxations and the size correction", "known_error": "As it's run here, against 10 measured levels of interstitials (all in Si or Ge), this method was 0.08 eV off on average, or 7% of the gap (18% at worst), where guessing mid-gap is 27% off. Any that it didn't find in the gap (2) count as at its edge. That passed our mark. As it's run here, against 33 measured levels of 4d and 5d metals on a site (21 in Si or Ge), this method was 0.18 eV off on average, or 14% of the gap (35% at worst), and mostly too high, where guessing mid-gap is 26% off. Any that it didn't find in the gap (5) count as at its edge. That passed our mark. For impurities of all sorts it missed our pass mark in Ge, since it lacked over a fifth of the levels and it often mistook the change from one guest to another: 29 levels were 24% of the gap off on average, and mostly too high. The tests of the method as it's run here weren't blind: the calculation, and our rules for which values count, were refined after results on those cases had been seen, though nothing was fitted to them. Formation energies were checked only for 8 interstitial 3d metals in Si, and were 0.43 eV (16%) from measured ones on average, and mostly too low.", "formation_energies": "They are VASP's, all lowered by 0.07 eV, which is our DFT code's difference from it on single points at a charge of +2, each with its own elements. That is because VASP's PAW files here are lighter."}, "values": {"host_band_gap_in_HSE06_eV": 0.43, "stable_charges": [2, 1], "further_charges_may_be_stable": true, "transition_levels": [{"charges": "+2/+1", "above_valence_band_eV": null, "below_conduction_band_eV": null}], "formation_energy_with_fermi_level_at_valence_band_top_eV": {"+4": 4.22, "+3": 3.85, "+2": 3.59, "+1": null}, "formation_energy_with_fermi_level_in_mid_gap_eV": 4.01, "growth_for_these_energies": {"favours_the_defect": "most", "chemical_potentials_from_elements_at_0_K_eV": {"W": 0.0}, "in_equilibrium_with": ["elemental W"]}, "unpaired_electrons": {"+2": 2}}, "bader_charges": {"method": "Bader's partition of r²SCAN+rVV10's density in our DFT code, on VASP's structures and spins, in units of e. They are usually much smaller than formal charges.", "by_the_cell's_charge": {"+2": {"guest": 0.89, "nearest_neighbours": [{"element": "In", "count": 1, "mean_charge": 0.6, "in_the_perfect_crystal": 0.84}, {"element": "As", "count": 4, "mean_charge": -0.79, "in_the_perfect_crystal": -0.84}]}}}, "second_code": {"method": "Our DFT code repeated the stable states in r²SCAN+rVV10 as single points on VASP's structures and spins, with its own PAW files and its own energies of the elements. It then searched each for a lower electronic state, with the spin free and the atoms held. The structures, the band edges, any change in a larger supercell and any hydrogen-like estimate are taken from the first calculation, so those aren't checked.", "formation_energy_from_the_elements_in_mid_gap": {"VASP_eV": 4.08, "dft_eV": 4.01, "difference_as_percent": -1.6}, "search_by_charge": {"+2": "It found no state more than 0.05 eV lower."}}}, "HSE06": {"method": {"name": "HSE06 supercell at one k-point, with the atoms relaxed from where r²SCAN+rVV10 left them after a search in PBEsol, and also from where the other hybrid did, and from the structures that were supplied afterwards, and corrected for its size, with r²SCAN+rVV10's changes of energy in a larger supercell of 128 atoms at four k-points", "program": "Our DFT code, after the semilocal runs in VASP 6.6.1, with our own scripts for the search, the relaxations and the size correction", "known_error": "As it's run here, against 9 measured levels of interstitials (all in Si or Ge), this method was 0.13 eV off on average, or 12% of the gap (28% at worst), where guessing mid-gap is 26% off. Any that it didn't find in the gap (2) count as at its edge. That missed our pass mark, since it lacked over a fifth of the levels. It gave no value for 1 more. As it's run here, against 33 measured levels of 4d and 5d metals on a site (21 in Si or Ge), this method was 0.12 eV off on average, or 10% of the gap (32% at worst), and mostly too high, where guessing mid-gap is 26% off. Any that it didn't find in the gap (6) count as at its edge. That passed our mark. For impurities of all sorts it missed our pass mark in Ge, since it lacked over a fifth of the levels and it often mistook the change from one guest to another: 30 levels were 24% of the gap off on average, and mostly too high. The tests of the method as it's run here weren't blind: the calculation, and our rules for which values count, were refined after results on those cases had been seen, though nothing was fitted to them."}, "values": {"host_band_gap_eV": 0.43, "stable_charges": null, "transition_levels": [{"charges": "+2/+1", "above_valence_band_eV": null, "below_conduction_band_eV": null}, {"charges": "+1/0", "above_valence_band_eV": null, "below_conduction_band_eV": null}]}}, "DD-RSH-CAM": {"method": {"name": "DD-RSH-CAM supercell at one k-point, with the atoms relaxed from where r²SCAN+rVV10 left them after a search in PBEsol, and from the structures that were supplied afterwards, and corrected for its size, with r²SCAN+rVV10's changes of energy in a larger supercell of 128 atoms at four k-points", "program": "Our DFT code, after the semilocal runs in VASP 6.6.1, with our own scripts for the search, the relaxations and the size correction", "known_error": "As it's run here, against 9 measured levels of interstitials (all in Si or Ge), this method was 0.23 eV off on average, or 20% of the gap (54% at worst), and mostly too high, where guessing mid-gap is 26% off. Any that it didn't find in the gap (2) count as at its edge. That missed our pass mark, since it lacked over a fifth of the levels. It gave no value for 1 more. As it's run here, against 31 measured levels of 4d and 5d metals on a site (21 in Si or Ge), this method was 0.17 eV off on average, or 13% of the gap (32% at worst), and mostly too high, where guessing mid-gap is 25% off. Any that it didn't find in the gap (6) count as at its edge. That passed our mark. It gave no value for 2 more. For impurities of all sorts it missed our pass mark in Ge, since it lacked over a fifth of the levels and it often mistook the change from one guest to another: 30 levels were 23% of the gap off on average, and mostly too high. The tests of the method as it's run here weren't blind: the calculation, and our rules for which values count, were refined after results on those cases had been seen, though nothing was fitted to them."}, "values": {"host_band_gap_eV": 0.53, "stable_charges": null, "transition_levels": [{"charges": "+2/+1", "above_valence_band_eV": null, "below_conduction_band_eV": null}, {"charges": "+1/0", "above_valence_band_eV": null, "below_conduction_band_eV": null}]}}}, "agreement": "This defect has settled charges or levels only in r²SCAN+rVV10, so no other functional confirms them.", "formation_energy_from_the_elements_in_mid_gap": {"about": "The guest comes from its element at 0 K, and any atom that it replaces returns to its own, so no compound limits their chemical potentials. The Fermi level is in the middle of HSE06's gap, and each method has its own lowest charge there. The elements have r²SCAN's structures and magnetic orders in each method, but for weak moments and moves worth under 0.05 eV, and any change that r²SCAN found in a larger supercell is added in each. Unless it's noted otherwise, the r²SCAN and rev-vdW-DF2 values are VASP's, shifted by our DFT code's difference from it on single points in r²SCAN. The HSE06 value comes from the same code and supercells as its levels, with no dispersion forces. The rev-vdW-DF2 value comes from single points in VASP on r²SCAN's structures and spins, at each charge within 0.5 eV of the lowest in r²SCAN. HSE06's and rev-vdW-DF2's formation energies haven't been checked against measurements.", "r²SCAN+rVV10": {"program": "VASP, shifted towards our DFT code", "charge": 2, "energy_eV": 4.01}, "HSE06": {"no_value": "It isn't settled in this method."}, "rev-vdW-DF2": {"program": "VASP, shifted towards our DFT code", "charge": 2, "energy_eV": 3.81}, "agreement": {"on_the_sign": "they agree", "spread_eV": 0.2, "spread_as_percent_of_the_mean_size": 5}}, "explaining_quantities": {"about": "These are for the first supercell, and the charges that came out stable, except those whose energy is only an estimate. Each functional relaxes from the last one's structure, and stops once it's predicted to gain under 8 meV more (16 in r²SCAN, after its first step), so distances may be a few hundredths of an Å off its own minimum, or still the last one's. One k-point can split bonds that should be equal, by as much as 6% for a soft centre in a narrow gap, and so a splitting of that size doesn't show a real distortion. A guest's move off its site may be false too. Orbitals are Kohn–Sham ones at the supercell's one k-point, which misses the band edges, and count from that functional's own valence-band top with no correction for the cell's charge, so they aren't transition levels. The nearest atoms needn't all be bonded.", "host_band_edges_on_r²SCAN+rVV10's_structure_with_the_mean_potentials_aligned": {"r²SCAN+rVV10": {"valence_band_top_eV": 0.0, "conduction_band_bottom_eV": 0.13}, "HSE06": {"valence_band_top_eV": -0.16, "conduction_band_bottom_eV": 0.26}}, "host_static_permittivity_in_HSE06_principal_values": [14.7, 14.7, 14.7], "r²SCAN+rVV10": {"moments_and_shares": "within VASP's atomic spheres", "by_charge": {"+2": {"no_atom_moved_in_this_functional": true, "nearest_atoms_Å": {"As": [2.5, 2.5, 2.52, 2.53], "In": [2.72]}, "largest_move_of_a_host_atom_Å": 2.9, "the_cell's_moment_μB": 2, "moment_on_the_guest_μB": 1.52, "highest_filled_orbital": {"eV": -0.16, "percent_on_the_guest": 41}, "lowest_empty_orbital": {"eV": 0.98, "percent_on_the_guest": 57}}}}, "HSE06": {"moments_and_shares": "Hirshfeld's and Voronoi's, in our DFT code", "by_charge": {"+2": {"is_settled": false, "nearest_atoms_Å": {"As": [2.51, 2.51, 2.53, 2.54], "In": [2.72]}, "largest_move_of_a_host_atom_Å": 2.9, "the_cell's_moment_μB": 2, "moment_on_the_guest_μB": 1.55, "highest_filled_orbital": {"eV": -0.21, "percent_on_the_guest": 10}, "lowest_empty_orbital": {"eV": 1.37, "percent_on_the_guest": 31}}}}, "DD-RSH-CAM": {"moments_and_shares": "Hirshfeld's and Voronoi's, in our DFT code", "by_charge": {"+2": {"is_settled": false, "nearest_atoms_Å": {"As": [2.5, 2.51, 2.53, 2.53], "In": [2.73]}, "largest_move_of_a_host_atom_Å": 2.9, "the_cell's_moment_μB": 2, "moment_on_the_guest_μB": 1.59, "highest_filled_orbital": {"eV": -0.18, "percent_on_the_guest": 10}, "lowest_empty_orbital": {"eV": 1.41, "percent_on_the_guest": 31}}}}}, "structure": {"host": {"relaxed_in": "r²SCAN+rVV10", "relaxed_by": "our DFT code", "cell": {"a": 6.082}, "sites": [["In", "4a", 0, 0, 0], ["As", "4c", 0.25, 0.25, 0.25]], "starting_structure": "a measured one from the Crystallography Open Database"}, "defect_in_r²SCAN+rVV10": {"supercell_vectors_Å": [[9.123, 0.0, -9.123], [0.0, 9.123, -9.123], [9.123, 9.123, 0.0]], "the_16_nearest_atoms_from_the_guest_by_charge_Å": {"+2": [["As", -1.45, 1.4, -1.47], ["As", 1.38, 1.57, 1.37], ["As", -1.58, -1.38, 1.41], ["As", 1.42, -1.38, -1.57], ["In", 1.57, -1.57, 1.57], ["In", -3.02, 3.01, -0.02], ["In", -0.02, 3.02, -3.04], ["In", -3.16, -2.93, -0.11], ["In", -0.1, -2.93, -3.16], ["In", -3.05, -0.01, -3.06], ["In", 2.95, 0.14, -3.18], ["In", 2.96, 3.18, -0.13], ["In", -3.18, 0.14, 2.96], ["In", -0.12, 3.18, 2.96], ["In", -0.38, -3.09, 3.16], ["In", 3.12, 0.39, 3.13]]}}}, "notes": {"on all the methods": ["Charges from +6 to −2 were calculated, in a supercell of 54 atoms whose images lie 12.9 Å apart. There, at one mean-value k-point, away from Γ, VASP relaxed 105 defect structures with PBEsol, and then, with r²SCAN+rVV10, the best at each charge that the defect held. A relaxation stops, often at its first step in the second functional, once it is predicted to gain under 4 meV more in the first or 8 meV in the second (16 after its first step), and that gain is counted. One that runs out of steps may have up to 50 meV left. The size correction (after Kumagai and Oba) uses a static permittivity of 14.7, from our DFT code's perturbation theory with HSE06. Of the structures in PBEsol, 40 began from random places, at charges of +4, +3, +2 and +1, and four of these came to no usable end. Where PBEsol left other forms near the best there, the lowest few were relaxed in r²SCAN+rVV10 too. Last, ten in PBEsol began from the best structure of a nearby charge. That stage, with its finds carried to nearby charges, lowered the first supercell's own state by 0.14 eV at +1 and 0.17 eV at −1. Since the first supercell's size can decide between close structures, three more of them, at charges of +3 and +2, were relaxed in r²SCAN+rVV10 in a larger one too. So was one that came of relaxing a winner's structure at a nearby charge in the first supercell, at a charge of +1. For the charge +2 such a structure lies 0.22 eV (53% of HSE06's gap) below the earlier choice there, and 0.07 eV below it in the first supercell. It takes that one's place in both cells. Unless it was supplied later, a structure that was replaced didn't go on to the hybrids, in which it could be the lower. After all that, two more structures were supplied, since other runs of ours suggested a lower state or a further stable charge. At +2 and +1 there were two that we had reached by relaxations, at this charge or others, from a starting structure with the guest in a host atom's place and that atom beside it. Each was relaxed in r²SCAN+rVV10 in the first supercell and, if it was sound there, in the larger one, which decides. That lowered r²SCAN+rVV10's own state by 0.65 eV at +2 and 0.43 eV at +1. Each form that we had reached so was also tried in PBEsol at any nearby charge where it seemed promising, and only the best were supplied.", "But for what was supplied, only its likeliest places and some random ones were calculated, so a lower one may have been missed.", "A guest that takes a host atom's site, and leaves that atom between the others, can count as this defect too, but the search often misses such forms. The values aren't compared with those of the two as separate defects, which may cost less.", "At a charge of +2 it has in effect taken one In's site in the first supercell, so the atom without a site is the host's.", "Only the nearest neighbours are listed, so longer bonds may be left out.", "Every value leaves out spin–orbit coupling, which in r²SCAN+rVV10 narrows the host's gap by 0.11 eV (80%). It is strong in the 5d shell of W, so any level or spin that involves that shell is less sure.", "The host was relaxed with its symmetry kept. On a coarser k-mesh that both codes took, VASP's gap with the supercell's PAW files differs from our DFT code's in HSE06 by −0.006 eV (−1.5%), and in DD-RSH-CAM by −0.042 eV (−7.8%). The conduction-band bottom is set by our DFT code's gap, so depths below it from VASP's cells would change by as much against VASP's own.", "DD-RSH-CAM's share of exact exchange comes from the electronic permittivity in HSE06, since r²SCAN nearly closes the gap, and wasn't made self-consistent. Fitted to the screening in the random-phase approximation on r²SCAN's bands, its inverse range is 1.17 Å⁻¹.", "Spin–orbit coupling closes the host's gap in r²SCAN, or nearly does, and may invert its bands, so that gap's change may understate how far the edges move.", "The search can still miss a lower structure. In 91 settled defects of a random sample, twelve further random starting structures at each charge that they held lowered the least energy at some Fermi level by over 0.1 eV in 11, in r²SCAN's first supercell. The median of those falls was 0.4 eV (17% of the gap), and the largest 1.9 eV. Counting unstable charges too, 27 of 424 states fell by over 0.1 eV. This record's values include no such further random structures.", "At a charge of +1 and −1, the stage with random starts replaced the search's earlier state, for a gain of under 0.5 eV. That earlier state didn't go on to any larger supercell or hybrid, where it could be the lower. ", "To scale any error here, 0.1 eV is 23% of this crystal's gap in HSE06. The tests and other runs of ours that the methods' notes cite mostly used earlier builds of the programs."], "on r²SCAN+rVV10": ["Aligned by the mean electrostatic potential, HSE06's valence-band top lies 0.16 eV below r²SCAN+rVV10's, and its conduction-band bottom 0.14 eV above r²SCAN+rVV10's, whose gap is 0.13 eV with the supercell's settings. Unless it is said below, a deep level stays put while those edges move, so its depth changes by that edge's shift.", "With r²SCAN+rVV10, VASP also relaxed the states that are stable or nearly so in a larger supercell, of 128 atoms whose images lie 17.2 Å apart, and corrected them likewise. That changed their energies by +0.15 eV at +3, +0.15 eV at +2 and +0.16 eV at +1. In that cell they and the perfect crystal were last relaxed with four k-points in place of one, which by itself changed their energies by up to 0.10 eV. The results include those changes, while the structures are the first cell's. Any other charge takes the change of the nearest one that was repeated, or of that one's earlier structure where the larger cell chose another. Counting from the valence-band top, and with the structures that the larger cell chose, the first cell alone gave (+2/+1) not settled; (+1/0) not settled. A still larger cell might move the formation energy by up to as much again, either way.", "The level (+2/+1) isn't given: a further electron may well be held like the one before it, but this method can't show how deeply. It isn't known whether the defect can turn negative.", "At a charge of +2, with two unpaired electrons and 80% of the atoms' spin on one W, it has 4 As at 2.50 to 2.53 Å and 1 In at 2.72 Å, and one In atom has moved 2.9 Å away from it.", "At a charge of 0, −1 and −2 at least one starting structure didn't settle, or moved atoms too far out for this cell, and is left out. Where W has a partly filled d or f shell, its levels are less sure, since r²SCAN misplaces such a shell.", "These further numbers aren't settled. By r²SCAN+rVV10's own states, at +6, +5, +4, +3, +2, +1, 0, −1 and −2, (+2/+1) lies 0.29 eV inside the conduction band, and (+1/0) lies 1.27 eV inside the conduction band.", "Whether a charge more negative than +1 is stable isn't known, since that turns on an energy that this method can't give.", "These numbers aren't settled, and are only for information. With the Fermi level at the valence-band top, the formation energy came out at 4.00 eV or less at a charge of +1, 4.43 eV or less at 0, 7.28 eV at −1 and 8.96 eV at −2. A bound isn't a run's energy, but that of the next charge with a weakly bound carrier added.", "With the Fermi level at the valence-band top, the formation energy is 5.62 eV at a charge of +6 and 4.65 eV at +5. By these runs those charges are never stable, and in a larger cell the defect may not keep them.", "At a charge of +4, where it isn't stable, the last carriers may be the band's own, which only so small a cell holds near the defect. The size correction reaches 2.1 eV in the first supercell, so the energy at a charge of +4 is less sure.", "The search was cut short on the side of more negative charges, so one that isn't counted may be stable near the conduction band.", "The chemical potentials rest on energies at 0 K in r²SCAN+rVV10, by our DFT code, of the elements, the host and any competing phases, each relaxed within its symmetry and searched for lower magnetic states in small cells. Those phases were picked from lists of known and predicted crystals by earlier calculations and learned potentials' estimates, so one may have been missed. Unmeasured cells that seem to be only the host with a little of the guest weren't counted."], "on HSE06": ["Our DFT code then relaxed the perfect cell and 18 of the defect's structures in HSE06, on the same lattice but without dispersion forces. The perfect cell's atoms hardly moved. The valence-band top is the perfect cell's highest level, moved by HSE06's step from its k-point to the true top, and the gap of 0.4 eV is HSE06's by our DFT code.", "At each structure's end our DFT code searched for a lower electronic state, with the net spin free. The atoms were held in that search, so it can miss a state that is lower only once they have moved. For the states that count it found none more than 0.03 eV lower.", "At a charge of +4 the defect was also relaxed from the structure and spin that it has in DD-RSH-CAM, which gave no clearly lower state that it holds tightly. Last, this hybrid relaxed the defect straight from each supplied structure. At +2 and +1 that gave the state that counts, whose gain on relaxing is from there.", "With r²SCAN+rVV10, VASP also relaxed the states that are stable or nearly so in a larger supercell, of 128 atoms whose images lie 17.2 Å apart, and corrected them likewise. That changed their energies by +0.15 eV at +3, +0.15 eV at +2 and +0.16 eV at +1. In that cell they and the perfect crystal were last relaxed with four k-points in place of one, which by itself changed their energies by up to 0.10 eV. HSE06 wasn't run in that cell, and its energies at those charges are given the same changes. Any other charge takes the change of the nearest one that was repeated, or of that one's earlier structure where the larger cell chose another.", "As the Fermi level rises through the gap, the defect's charge seems to go from +2 to +1, then 0. (+2/+1) isn't settled: at a charge of +1, a further electron may well be held like the one before it, but this method can't show by how much. (+1/0) isn't settled: at a charge of +1, a further electron may well be held like the one before it, but this method can't show by how much. It isn't known whether the defect can turn negative.", "Counting from the valence-band top, the study from r²SCAN+rVV10's energies, in the same gap, has (+2/+1) not settled; (+1/0) not settled. Not all of that study's levels are settled.", "At a charge of +2, with two unpaired electrons and 77% of the atoms' spin on one W, it has 4 As at 2.51 to 2.54 Å and 1 In at 2.72 Å, and one In atom has moved 2.9 Å away from it.", "The defect's own relaxation in HSE06 gained 0.01 eV at +6, 0.02 eV at +5, 0.01 eV at +4, 0.01 eV at +3, 0.01 eV at +2, 0.01 eV at +1, 0.02 eV at 0, 0.05 eV at −1 and 0.04 eV at −2.", "At a charge of 0, −1 and −2 at least one starting structure didn't settle, or moved atoms too far out for this cell, and is left out. Where W has a partly filled d or f shell, its levels are less sure, since its starting structures and spins come mostly from semilocal functionals, and a hybrid too can misplace such a shell.", "These further numbers aren't settled. By HSE06's own states, at +6, +5, +4, +3, +2, +1, 0, −1 and −2, (+2/+1) lies 0.33 eV inside the conduction band, and (+1/0) lies 1.30 eV inside the conduction band."], "on DD-RSH-CAM": ["Our DFT code then relaxed the perfect cell and 17 of the defect's structures in DD-RSH-CAM, on the same lattice but without dispersion forces. The perfect cell's atoms hardly moved. The valence-band top is the perfect cell's highest level, moved by DD-RSH-CAM's step from its k-point to the true top, and the gap of 0.5 eV is DD-RSH-CAM's by our DFT code. DD-RSH-CAM's share of exact exchange falls from 100% at short range to 8% at long range, which is the inverse of the crystal's electronic permittivity, and is half way between at 0.4 Å.", "At each structure's end our DFT code searched for a lower electronic state, with the net spin free. The atoms were held in that search, so it can miss a state that is lower only once they have moved. At a charge of +4 the state that counts is that search's, with two unpaired electrons, and lies 0.11 eV below the state with no net spin from which the search began, which is part of its gain on relaxing.", "Last, this hybrid relaxed the defect straight from each supplied structure. At +2 and +1 that gave the state that counts, whose gain on relaxing is from there.", "With r²SCAN+rVV10, VASP also relaxed the states that are stable or nearly so in a larger supercell, of 128 atoms whose images lie 17.2 Å apart, and corrected them likewise. That changed their energies by +0.15 eV at +3, +0.15 eV at +2 and +0.16 eV at +1. In that cell they and the perfect crystal were last relaxed with four k-points in place of one, which by itself changed their energies by up to 0.10 eV. DD-RSH-CAM wasn't run in that cell, and its energies at those charges are given the same changes. Any other charge takes the change of the nearest one that was repeated, or of that one's earlier structure where the larger cell chose another.", "As the Fermi level rises through the gap, the defect's charge seems to go from +2 to +1, then 0. (+2/+1) isn't settled: at a charge of +1, a further electron may well be held like the one before it, but this method can't show by how much. (+1/0) isn't settled: at a charge of +1, a further electron may well be held like the one before it, but this method can't show by how much. It isn't known whether the defect can turn negative.", "Counting from the valence-band top, the study from r²SCAN+rVV10's energies, in HSE06's gap of 0.4 eV, has (+2/+1) not settled; (+1/0) not settled. Not all of that study's levels are settled.", "At a charge of +2, with two unpaired electrons and 79% of the atoms' spin on one W, it has 4 As at 2.50 to 2.53 Å and 1 In at 2.73 Å, and one In atom has moved 2.9 Å away from it.", "The defect's own relaxation in DD-RSH-CAM gained 0.00 eV at +6, 0.01 eV at +5, 0.12 eV at +4, 0.02 eV at +3, 0.01 eV at +2, 0.01 eV at +1, 0.02 eV at 0, 0.04 eV at −1 and 0.02 eV at −2.", "At a charge of 0, −1 and −2 at least one starting structure didn't settle, or moved atoms too far out for this cell, and is left out. Where W has a partly filled d or f shell, its levels are less sure, since its starting structures and spins come mostly from semilocal functionals, and a hybrid too can misplace such a shell.", "These further numbers aren't settled. By DD-RSH-CAM's own states, at +6, +5, +4, +3, +2, +1, 0, −1 and −2, (+2/+1) lies 0.26 eV inside the conduction band, and (+1/0) lies 1.20 eV inside the conduction band."]}, "run_times": ["HSE06 single point, with a search for lower states, in our DFT code (54 atoms): 222 s on 8 vCPUs (AMD EPYC).", "HSE06 relaxation, with a search for lower states, in our DFT code, 17 runs (54 to 55 atoms): 117 to 4,467 s each on 8 vCPUs (AMD EPYC, Intel Xeon).", "HSE06 band edges of the host in our DFT code (2 atoms): 5 s on 16 vCPUs (AMD EPYC).", "DD-RSH-CAM single point, with a search for lower states, in our DFT code (54 atoms): 244 s on 8 vCPUs (AMD EPYC).", "DD-RSH-CAM relaxation, with a search for lower states, in our DFT code, 16 runs (54 to 55 atoms): 112 to 13,600 s each on 8 vCPUs (AMD EPYC, Intel Xeon).", "DD-RSH-CAM band edges of the host in our DFT code (2 atoms): 6 s on 16 vCPUs (AMD EPYC).", "HSE06 relaxation, with a search for lower states, in our DFT code, 2 runs (55 atoms): 18 to 35 s each on one H100.", "DD-RSH-CAM relaxation, with a search for lower states, in our DFT code, 2 runs (55 atoms): 27 to 45 s each on one H100.", "HSE06 single point of a reference in our DFT code (1 atoms): 14 s on 8 vCPUs (AMD EPYC).", "r²SCAN+rVV10 single point, with a search for lower states, in our DFT code, 2 runs (54 to 55 atoms): 44 to 103 s each on 8 vCPUs (AMD EPYC, Intel Xeon).", "r²SCAN+rVV10 single point of a reference in our DFT code (1 atoms): 9 s on 8 vCPUs (Intel Xeon)."]}